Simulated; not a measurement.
{"material": "amorphous Hf₅₃Zr₄₇ oxide", "family": "amorphous high-κ oxides", "design": {"base": "Hf", "second": "Zr", "second_percent": 47, "third": null, "third_percent": 0, "fourth": null, "fourth_percent": 0, "nitrogen": 0}, "nominal_atomic_percent": {"Hf": 17.67, "O": 66.67, "Zr": 15.67}, "method": "The learned potential PET-MAD-S 1.6 cooled 6 melts of about 102 atoms (starting temperature 4100 to 4500 K) at 91 to 280 K/ps, with its pressure corrected to DFT's, to 45% of their starting temperature, and then to 300 K in a few ps. r²SCAN+rVV10 then relaxed each glass's atoms and volume at 0 K. Springs kept the hot anions from pairing. So fast a quench leaves more disorder than a real glass has, and the composition may really crystallise or unmix. VASP then calculated the cells in r²SCAN+rVV10 at one k-point, without spin. A cell counts as relaxed if no force is over 0.15 eV/Å. A learned potential proposes how the ions follow a strain or a field, and directions in which it slides are pinned. That can leave one cell's modulus a fifth too high. The moduli are Voigt's averages, an upper bound. Neighbours are counted within 1.32 times the cation's usual distance to its three nearest anions, and their means are over the cations. The mean bond length averages each kind of bond's median. The formation energy is from the elements' crystals and molecules, whose runs had their own cutoff and k-meshes, with no correction. The electrons' responses are plain r²SCAN's. The spectrum is of independent electrons on a finer mesh, with the empty bands raised by HSE06's shift. Tauc's line is fitted where α is 30,000 to 200,000 per cm, and no gap is given where it ends well below the cells' lowest transitions. The index is at 633 nm, from ε∞ in a finite field, with that spectrum's dispersion.", "check_against_measurements": {"summary": "Against measurements on dense films and bulk glasses of oxides and oxynitrides, this method's mean error, and its root-mean-square error in a change, were: density 1% low and 5% (45 cases); Young's modulus 18% low and 21% (29 cases); index 1% high and 3% (34 cases); dielectric constant κ 3% low and 37% (76 cases); Tauc gap 13% low and 23% (31 cases, and 1 with no value). Over amorphous materials of all sorts, they were 1% high and 2% for 50 bond lengths, and 1% high and 13% for 53 coordination numbers. No formation energy or thermal conductivity was compared.", "properties": {"density": {"bar": "met", "least_change_taken_as_resolved": "12%"}, "Young's modulus": {"bar": "missed, with an error in a change of 21% (23% among films), against a bar of 11% and 64% for predicting no change", "least_change_taken_as_resolved": "26%"}, "refractive index": {"bar": "missed, with an error in a change of 4.1% among films, against a bar of 3.5% and 19% for predicting no change", "least_change_taken_as_resolved": "7%"}, "dielectric constant κ": {"bar": "missed, with an error in a change of 37% (45% among films), against a bar of 15% and 90% for predicting no change", "least_change_taken_as_resolved": "57%"}, "Tauc gap": {"bar": "missed, with an error in a change of 23%, against a bar of 9% and 39% for predicting no change", "least_change_taken_as_resolved": "26%"}, "mean bond length": {"bar": "missed, with an error in a change of 2.7% among films, against a bar of 2% and 22% for predicting no change", "least_change_taken_as_resolved": "4%"}, "mean coordination number": {"bar": "missed, with an error in a change of 13% (15% among films), against a bar of 10% and 69% for predicting no change", "least_change_taken_as_resolved": "17%"}}}, "known_limit": "In the comparison with measurements, five of nine films with much La or Zr had a calculated κ of 1.6 to 1.8 times the measured one, though two of LaLuO₃ had a third too little. So a rise in κ that comes from adding either may not be real.", "density_g_per_cm3": {"mean": 7.594, "standard_error": 0.039, "cells": 6}, "youngs_modulus_gpa": {"mean": 143.501, "standard_error": 2.379, "cells": 6}, "refractive_index": {"mean": 2.145, "standard_error": 0.004, "cells": 4}, "static_dielectric_constant": {"mean": 21.931, "standard_error": 0.295, "cells": 4}, "tauc_gap_ev": {"mean": 5.161, "standard_error": 0.021, "cells": 4}, "mean_coordination": {"mean": 6.466, "standard_error": 0.034, "cells": 6}, "mean_bond_length_angstrom": {"mean": 2.113, "standard_error": 0.002, "cells": 6}, "formation_energy_ev_per_atom": {"mean": -3.696, "standard_error": 0.004, "cells": 6}, "reuss_lower_bound_on_youngs_modulus_gpa": 135.816, "neighbours": {"Hf": {"O": {"number": 6.426, "median_distance_angstrom": 2.099}}, "O": {"Hf": {"number": 1.701, "median_distance_angstrom": 2.099}, "Zr": {"number": 1.532, "median_distance_angstrom": 2.129}}, "Zr": {"O": {"number": 6.51, "median_distance_angstrom": 2.129}}}, "spectrum": {"note": "Near and below the gap it includes the defect states that so fast a quench leaves.", "photon_energy_ev": [4.2, 4.7, 5.2, 5.7, 6.2, 6.7, 7.2, 7.7, 8.2], "epsilon_2": [0.0, 0.0, 0.035, 0.418, 1.421, 2.989, 4.413, 5.364, 5.705]}, "notes_on_the_results": {"remarks": ["1 of the 6 melts showed Bragg peaks at first, and ended amorphous only when cooled again, faster.", "HSE06's highest filled and lowest empty levels at Γ, which may be a defect's, lie 4.86, 5.27, 4.94, 5.10 eV apart in the cells. It puts the six levels on each side of the gap 1.13 eV further apart, on average, than r²SCAN does.", "Tauc's line is fitted to the cells' mean r²SCAN spectrum of independent electrons, raised by that much, where α is 30,000 to 200,000 cm⁻¹. α first reaches 10,000 cm⁻¹ at 5.35 eV and 100,000 cm⁻¹ at 6.00 eV.", "The cells' own indices are 2.135, 2.144, 2.147, 2.152, and those cells' mean density is 7.616 g/cm³."]}, "run_times": ["melt and quench on the learned potential PET-MAD-S 1.6 (with VASP's single points, to correct its pressure), 4 runs (102 atoms): 6,492 to 8,487 s each on 4 vCPUs (AMD EPYC, Intel Xeon).", "r²SCAN+rVV10 relaxation in VASP, 6 runs (102 atoms): 265 to 737 s each on 16 vCPUs (AMD EPYC, Intel Xeon).", "r²SCAN response to a field in VASP, 4 runs (102 atoms): 1,062 to 2,627 s each on 16 vCPUs (AMD EPYC, Intel Xeon).", "r²SCAN+rVV10 force constants in VASP, 4 runs (102 atoms): 461 to 598 s each on 16 vCPUs (Intel Xeon).", "r²SCAN+rVV10 elastic constants in VASP, 6 runs (102 atoms): 840 to 8,031 s each on 16 vCPUs (AMD EPYC, Intel Xeon).", "HSE06 levels in VASP, 4 runs (102 atoms): 199 to 221 s each on 16 vCPUs (AMD EPYC).", "r²SCAN optical spectrum in VASP, 4 runs (102 atoms): 927 to 1,144 s each on 16 vCPUs (AMD EPYC).", "melt and quench on the learned potential PET-MAD-S 1.6, 2 runs (102 atoms): 3,666 to 9,513 s each on 4 vCPUs (AMD EPYC, Intel Xeon)."]}